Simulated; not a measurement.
{"formula": "FeCoNiAl", "space_group": "F-43m", "property": "plasma frequency and Fermi velocity", "method": {"name": "r²SCAN", "program": "Our DFT code and BoltzTraP2 26.3.1", "known_error": "In our tests on 28 metals, its plasma frequencies missed the measured ones by 13% in the median and were mostly too high, most of all in the magnets Fe and FeSn, at 1.7 and 2.6 times the measured."}, "notes": ["BoltzTraP2 interpolated the bands from 145 irreducible k-points. The sums over the Fermi surface are at 300 K, without spin–orbit coupling. The plasma frequency is Drude's, unscreened. All electrons are taken to have one mean free path λ, which isn't calculated. Correlations that make electrons heavier are left out.", "These are the figures of the magnetic order that is given, and can change much with that order.", "The remaining notes are on the crystal's structure and ground state.", "r²SCAN puts the magnetic metals Cr, Fe and Co too low in energy beside many of their compounds, so one that has been made can seem unstable, most of all where that element is among its competing phases.", "r²SCAN can give a metal moments that are too large, or that the real one lacks, and can choose the wrong order."], "structure": {"cell": {"a": 5.718}, "sites": [["Fe", "4a", 0, 0, 0], ["Co", "4c", 0.25, 0.25, 0.25], ["Ni", "4d", 0.75, 0.75, 0.75], ["Al", "4b", 0.5, 0.5, 0.5]], "relaxed_in": "r²SCAN", "starting_structure": "a calculated one from the Open Quantum Materials Database"}, "values": {"plasma_frequency_eV": 6.8, "rms_fermi_velocity_1e5_m_per_s": 6.77, "resistivity_times_mean_free_path_1e-16_ohm_m2": 9.8, "spin_polarisation_of_current_percent": 89}, "ground_state": {"method": "r²SCAN", "program": "our DFT code", "energy_above_hull_meV_per_atom": 69, "magnetic_order": "ferromagnetic"}, "repeats": [{"of": "a sum over the Fermi surface", "report": ["Fermi surface at 300 K, on the structure that our DFT code relaxed, by BoltzTraP2 on VASP's bands in r²SCAN without spin–orbit coupling.", "The plasma frequency is 6.79 eV in all directions. The root-mean-square velocity is 6.75 × 10⁵ m/s.", "With one mean free path for all electrons, the resistivity times that path is 9.83 × 10⁻¹⁶ Ω m² in all directions.", "The mean plasma frequency is 6.61 eV for the majority spin and 1.57 eV for the minority spin, which add in squares. In this sum the two have 0.14 and 0.31 states per eV and atom, with root-mean-square velocities of 11.8 and 1.88 × 10⁵ m/s. With one relaxation time, the current's spin polarisation is 89%, in favour of the majority spin.", "Each run chooses its own uniform k-mesh, which here has 4,096 points, so part of any difference from another run may be the mesh's."], "run_times": {"this_calculation": ["BoltzTraP2, band interpolation and Boltzmann transport, 2 runs (4 atoms, 7 bands): 12 s (145 irreducible k-points) and 13 s (72 irreducible k-points) on 4 vCPUs (AMD EPYC)."]}}], "notes_on_the_results": {"notes": ["The mean plasma frequency is 6.62 eV for the majority spin and 1.58 eV for the minority spin, which add in squares. In these sums the two spins have 0.14 and 0.31 states per eV and atom, with root-mean-square velocities of 11.8 and 1.90 × 10⁵ m/s. With one relaxation time, the current's spin polarisation is 89%, in favour of the majority spin."]}, "run_times": {"this_property": ["Our DFT code, r²SCAN single point with band energies, 3 runs (4 atoms, 17×17×17 k-mesh, spin-polarised): from 32 s (bands at 72 k-points) to 55 s (bands at 320 k-points) on 4 vCPUs (Intel Xeon), summing to 2.0 min.", "BoltzTraP2, band interpolation and Boltzmann transport, 2 runs (4 atoms, 7 bands): 13 s (72 irreducible k-points) and 14 s (145 irreducible k-points) on 4 vCPUs (AMD EPYC).", "Together these used 10 vCPU-minutes."]}}